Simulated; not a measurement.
{"formula": "Tl2CdBr2Cl2", "space_group": "Ama2", "property": "electric field gradients and quadrupole couplings", "method": {"name": "r²SCAN+rVV10", "program": "dft", "known_error": "In our tests on 74 crystals, 83 quadrupole couplings of various elements lay typically 10% from the measured ones, and within 25% four times in five, though small ones can be far off."}, "notes": ["The gradients are for atoms at rest. Vzz is the tensor's principal value of largest size. A coupling is the size of eQVzz/h, for the isotope's tabulated quadrupole moment Q (Stone, IAEA, INDC(NDS)-0833, 2021). A site's number counts its element's sites in the structure's order.", "Spin–orbit coupling is left out, which can move the gradients at and beside Tl. In our tests it moved some heavy elements' by next to nothing, and Bi's in Bi₂Se₃ by over half.", "We haven't compared a gradient at Tl1 and Tl2 with measurement, so the known error doesn't cover it.", "The remaining notes are on the crystal's structure and ground state.", "Without spin–orbit coupling, the gap in r²SCAN+rVV10 of a halide of Tl or Pb is typically about 10% too narrow.", "With spin–orbit coupling a gap in r²SCAN+rVV10 is usually too narrow, so it needn't be nearer the real one than the gap without."], "structure": {"cell": {"a": 10.73, "b": 10.354, "c": 7.835}, "sites": [["Tl", "4a", 0, 0, 0], ["Tl", "4b", 0.25, 0.219, 0.4659], ["Cd", "4b", 0.25, 0.2908, 0.9713], ["Br", "8c", 0.0459, 0.2987, 0.1505], ["Cl", "4b", 0.25, 0.0787, 0.8152], ["Cl", "4b", 0.25, 0.4656, 0.7544]], "relaxed_in": "r²SCAN+rVV10", "starting_structure": "a calculated one, made by putting other elements into a structure from the Materials Project or the Crystallography Open Database and relaxing it with the learned potential PET-OMat"}, "values": {"sites": {"Tl1": {"Vzz_1e21_V_per_m2": -6.57, "asymmetry": 0.22}, "Tl2": {"Vzz_1e21_V_per_m2": -6.11, "asymmetry": 0.02}, "Cd": {"Vzz_1e21_V_per_m2": 1.86, "asymmetry": 0.55}, "Br": {"Vzz_1e21_V_per_m2": 19.9, "asymmetry": 0.36, "isotope": "79Br", "quadrupole_coupling_size_MHz": 149, "highest_NQR_line_MHz": 75.9}, "Cl1": {"Vzz_1e21_V_per_m2": 8.04, "asymmetry": 0.29, "Vzz_axis": "towards a neighbouring Cd", "isotope": "35Cl", "quadrupole_coupling_size_MHz": 15.9, "highest_NQR_line_MHz": 8.05}, "Cl2": {"Vzz_1e21_V_per_m2": 7.91, "asymmetry": 0.45, "Vzz_axis": "towards a neighbouring Cd", "isotope": "35Cl", "quadrupole_coupling_size_MHz": 15.6, "highest_NQR_line_MHz": 8.07}}}, "ground_state": {"method": "r²SCAN+rVV10", "program": "dft", "energy_above_hull_meV_per_atom": 49, "magnetic_order": "none"}, "notes_on_the_results": {"notes": ["By Löwdin's projections, Cl1's p orbital along the axis of Vzz holds 1.82 electrons, and the two across it 1.86 each on average; Cl2's p orbital along the axis of Vzz holds 1.81 electrons, and the two across it 1.87 each on average. These counts move charge from anions to cations, so they compare only between sites with like neighbours, and to about 0.03 electron. In our tests an imbalance of under 0.2 electron followed the gradient poorly."]}, "run_times": {"this_property": ["r²SCAN+rVV10 single point with electric field gradients (14 atoms, 96 k-points): 81 s on 4 vCPUs (Intel Xeon).", "r²SCAN+rVV10 single point (14 atoms, 96 k-points): 1.9 min on 4 vCPUs (Intel Xeon).", "Together these used 13 vCPU-minutes."]}}